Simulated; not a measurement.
{"formula": "BaNiN", "space_group": "Pnma", "property": "magnetic ground state among collinear orders", "method": {"name": "r²SCAN", "program": "dft", "known_error": "On metals of V to Ni other than oxides and halides in our tests, it told rightly whether a magnet has a net moment or is an antiferromagnet in 82 of 96, made strong magnets' net moments 14% too large on average, and gave moments to 13 of 22 that have no magnetic order. Its competing phases and elements may have used one too. Put on one zero, their energies agreed within 0.13 meV per atom in nine of ten, but about one magnetic run in fifty ended in another state."}, "notes": ["The moments are spins alone, and a site's is that within a sphere whose radius is about 0.4 of its atom's shortest bond.", "A label such as Ni1 counts that element's sites, in the structure's order.", "r²SCAN can give a metal moments that are too large, or that the real one lacks, and can choose the wrong order."], "caution": "Some of these results are doubtful; see the notes after them.", "values": {"magnetic_order": "antiferromagnetic", "kind_of_order_is_decided_in_this_method": true, "net_moment_μB_per_formula_unit": 0.0, "site_moments_μB": {"Ni1": [0.49, -0.49], "Ni2": [0.48, -0.48, 0.43, -0.43], "N1": [0.15, -0.15, 0.0], "N2": [0.23, -0.23, 0.0]}, "list_of_orders": [{"order": "the ground state's order (spins opposed in half of the Ni2–Ni2 pairs at 2.39 Å, half of the Ni1–Ni2 pairs at 3.52 Å, half at 4.11 Å, none of the Ni2–Ni2 pairs at 5.24 Å and all at 5.27 Å)", "energy_meV_per_magnetic_atom": -21}, {"order": "spins opposed in half of the Ni2–Ni2 pairs at 2.39 Å, half of the Ni1–Ni2 pairs at 3.52 Å, half at 4.11 Å, half of the Ni2–Ni2 pairs at 5.24 Å and all at 5.27 Å", "energy_meV_per_magnetic_atom": -20}, {"order": "spins opposed in half of the Ni2–Ni2 pairs at 2.39 Å, half of the Ni1–Ni2 pairs at 3.52 Å, half at 4.11 Å, all of the Ni2–Ni2 pairs at 5.24 Å and all at 5.27 Å", "energy_meV_per_magnetic_atom": -18.9}, {"order": "parallel spins (0.4 μB on only 1/3 of the Ni)", "energy_meV_per_magnetic_atom": 0}]}, "structure": {"cell": {"a": 9.647, "b": 13.664, "c": 5.422}, "sites": [["Ba", "4c", 0.0053, 0.25, 0.0195], ["Ba", "8d", 0.1729, 0.0874, 0.4716], ["Ni", "4a", 0, 0, 0], ["Ni", "8d", 0.1444, 0.6624, 0.4387], ["N", "4c", 0.282, 0.25, 0.1512], ["N", "8d", 0.0721, 0.5769, 0.2252]], "relaxed_in": "r²SCAN", "starting_structure": "a measured one from the Crystallography Open Database"}, "ground_state": {"method": "r²SCAN", "program": "dft", "energy_above_hull_meV_per_atom": 0}, "notes_on_the_results": {"notes": ["By their coarse meshes of k-points, the list's energies can be several meV off.", "Spins are opposed in half of the Ni2–Ni2 pairs at 2.39 Å. The spins form (010) layers 2.2 to 2.4 Å apart, two up and two down. The pairs that N bridges at over 140° are Ni–N–Ni at 3.54 Å (176°), half opposed.", "This is the lowest state found from 13 collinear starts. The list's distances and energies, per Ni, are from rougher runs with fewer k-points, on the structure relaxed from parallel spins. With the two compared states relaxed and with the full k-points, this state lies 23 meV per Ni below parallel spins. The list leaves out further states, from −18.8 up.", "Without a U, r²SCAN may turn an insulating nitride with moments into a metal: in our tests HSE06 opened a gap of over 0.3 eV in 12 of 40 such metals."]}}